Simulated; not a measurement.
{"formula": "CaAl2P2", "space_group": "P6_3/mmc", "property": "band gap under pressure", "method": {"name": "r²SCAN, from cells of slightly less and more volume with the shape and atoms relaxed, at 0 K", "program": "dft", "known_error": "In our tests of r²SCAN on nine mostly stiff crystals without moments, the gap's dE/d ln V was on average 1.0 eV from the measured one and its dE/dP 7 meV per GPa, though a soft crystal's error per GPa can be many times that."}, "caution": "Some of these results are doubtful; see the notes after them.", "structure": {"cell": {"a": 3.833, "c": 16.77}, "sites": [["Ca", "2a", 0, 0, 0], ["Al", "4f", "1/3", "2/3", 0.1729], ["P", "4f", "1/3", "2/3", 0.6132]], "relaxed_in": "r²SCAN", "starting_structure": "a calculated one, made by putting other elements into a structure from the Materials Project or the Crystallography Open Database and relaxing it with the learned potential PET-OMat"}, "values": {"gap_slope_with_pressure_meV_per_GPa": -26.1, "gap_slope_with_log_volume_eV": 1.91, "least_direct_gap_slope_with_log_volume_eV": null, "hydrostatic_bulk_modulus_GPa": 73.1}, "ground_state": {"method": "r²SCAN", "program": "dft", "energy_above_hull_meV_per_atom": 25, "band_gap_eV": 0.53, "magnetic_order": "none"}, "notes_on_the_results": {"notes": ["With 2% less and more volume (steps of 0.02 in ln V), and the shape and atoms relaxed, the pressure changes by +1.52 and −1.40 GPa, which is a bulk modulus of 73.1 GPa. Each 1% of volume changes a by 0.32% and c by 0.35%.", "The r²SCAN gap changes by −38 meV when squeezed and by +38 meV when stretched, so dE/d ln V is 1.91 eV and dE/dP is −26.1 meV per GPa.", "The least direct gap changes by −7 meV when squeezed and by −3 meV when stretched. Those make no single slope. The squeezed side alone gives a dE/d ln V of 0.36 eV and the stretched side −0.15, and neither counts as a result.", "The remaining notes are on the crystal's structure and ground state.", "At its size, the gap in r²SCAN is typically 20 to 40% too narrow, by our tests, and can be under half the real one."]}, "run_times": {"this_property": ["r²SCAN relaxation in a fixed cell, 5 runs (10 atoms, 300 k-points): from 5 s (1 step) to 10 s (4 steps) on 16 vCPUs (AMD EPYC), summing to 37 s.", "r²SCAN single point with band energies, 3 runs (10 atoms, 128 k-points, bands at 24 k-points): 8 to 9 s each on 4 vCPUs (AMD EPYC), summing to 25 s.", "Together these used 12 vCPU-minutes."]}}